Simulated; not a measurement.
{"formula": "MnFe3P4", "space_group": "Pm", "property": "altermagnetism and spin splitting", "method": {"name": "r²SCAN", "program": "dft", "known_error": "Its classing of a given order agreed with a second analysis for all 137 antiferromagnets in our tests, so it is as sure as the calculated order and structure."}, "notes": ["The remaining notes are on the crystal's structure and ground state.", "r²SCAN puts the magnetic metals Cr, Fe and Co too low in energy beside many of their compounds, so one that has been made can seem unstable, most of all where that element is among its competing phases.", "r²SCAN can give a metal moments that are too large, or that the real one lacks, and can choose the wrong order."], "structure": {"cell": {"a": 5.172, "b": 3.095, "c": 5.765, "beta": 90.12}, "sites": [["Mn", "1a", 0, 0, 0], ["Fe", "1a", 0.4982, 0, 0.0988], ["Fe", "1b", 0.4961, 0.5, 0.5024], ["Fe", "1b", 0.9963, 0.5, 0.6019], ["P", "1a", 0.1919, 0, 0.3703], ["P", "1a", 0.686, 0, 0.7291], ["P", "1b", 0.3109, 0.5, 0.8674], ["P", "1b", 0.802, 0.5, 0.2345]], "relaxed_in": "r²SCAN", "starting_structure": "a calculated one from the Open Quantum Materials Database"}, "values": {"is_altermagnet": false, "largest_spin_moment_within_a_sphere_μB": 1.99}, "ground_state": {"method": "r²SCAN", "program": "dft", "energy_above_hull_meV_per_atom": 23, "magnetic_order": "antiferromagnetic"}, "notes_on_the_results": {"notes": ["In the calculated order, spins are opposed in all of the Fe1–Mn pairs at 2.64 Å and in all of the Fe2–Fe3 pairs at 2.65 Å. An element's sites are numbered as they come in the structure. The real crystal's pattern can be another.", "It isn't an altermagnet, since a translation takes one spin's atoms to the other's, which makes the two spins' bands the same at every k-point. None of the orders that were searched is one."]}}